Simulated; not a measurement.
{"formula": "TlIn2UCl8", "space_group": "P2/m", "property": "refractive index and optical absorption", "method": {"name": "r²SCAN+rVV10 by independent particles, moved to HSE06's gap, without excitons, local fields, phonons or spin–orbit coupling", "program": "dft", "known_error": "We have no test on magnets, and in our tests on 54 other crystals with direct gaps over 1.2 eV, it missed the refractive index measured below the gap by 3% on average."}, "notes": ["Spin–orbit coupling, which is left out, splits a partly filled f shell, and may change the gap and this spectrum markedly.", "The onsets share the error of HSE06's gap. We have no test on such magnets, and in our tests on four magnetic dioxides of actinides HSE06 missed the measured gap by 0.3 eV on average.", "Coordinates of k are in the reciprocal axes of the conventional cell.", "The remaining notes are on the crystal's structure and ground state.", "A partly filled 5f shell has several states in r²SCAN, and a calculation can end in one that is up to 0.1 eV per atom above the lowest, with another gap and another ranking of the magnetic orders. In our tests against measurement, r²SCAN bound uranium's fluorides and chlorides too strongly, by 0.06 to 0.24 eV per atom, and most at its highest valences.", "The ground state's moments on uranium are the spins alone, without the orbital moments that spin–orbit coupling brings. The real moments on uranium, and their order, may be quite different, or they may vanish.", "r²SCAN puts the filled 5f levels of uranium too high and the empty ones too low, so the real gap may be much wider than r²SCAN's, as it was by 1.5 to 2 eV in our tests of three dioxides.", "r²SCAN+rVV10 can choose the wrong magnetic order, or give one to a crystal that really has none."], "caution": "Some of these results are doubtful; see the notes after them.", "structure": {"cell": {"a": 5.811, "b": 9.322, "c": 7.331, "beta": 106.23}, "sites": [["Tl", "1a", 0, 0, 0], ["In", "2l", 0.5, 0.2251, 0.5], ["U", "1b", 0, 0.5, 0], ["Cl", "2m", 0.541, 0, 0.2591], ["Cl", "2n", 0.4253, 0.5, 0.205], ["Cl", "4o", 0.0585, 0.2996, 0.7771]], "relaxed_in": "r²SCAN+rVV10", "starting_structure": "a calculated one from the Alexandria database"}, "values": {"refractive_index_at_long_wavelengths": 2.21, "electronic_permittivity": 4.88, "refractive_index_at_589_nm": 1.96, "refractive_index_at_589_nm_by_polarisation": {"perpendicular to the ab plane": 1.72, "along b": 2.07, "along a": 2.09}, "birefringence_at_long_wavelengths": 0.38, "birefringence_at_589_nm": 0.366, "abbe_number": null, "onset_of_direct_absorption_at_1_per_μm_eV": 1.21, "onset_above_band_gap_eV": 0.02, "onset_of_direct_absorption_at_10_per_μm_eV": 1.34, "direct_absorption_at_589_nm_per_μm": 6.7, "efficiency_of_an_ideal_solar_cell_0.5_μm_thick_by_direct_absorption_percent": 31.6}, "ground_state": {"method": "r²SCAN+rVV10", "program": "dft", "energy_above_hull_meV_per_atom": 149, "magnetic_order": "ferromagnetic", "kind_of_order_is_decided_in_this_method": false}, "notes_on_the_results": {"notes": ["Every transition is moved up by 0.60 eV, which makes the least direct gap 1.21 eV, as in HSE06. That is also its band gap, to within 0.02 eV.", "The transition across r²SCAN+rVV10's least direct gap, at the zone-boundary point k = (0.5, 0, −0.5), is forbidden or nearly so: its Kane energy 2|p|²/m is under 0.01 eV. No transition at that point up to 3.0 eV higher has a mean Kane energy of 1 eV.", "Some polarisation reaches 1 per μm at 1.21 eV, and at 1.33 eV all of them do, a spread of 0.12 eV. The first polarisation lies at 40° from a and the last at 33° from a, 74° apart.", "Up to 8 eV, the mean ε₂, smoothed by 0.1 eV, has peaks of 3.0 at 1.4 eV, 3.2 at 4.6 eV and 5.6 at 6.5 eV.", "Light of 589 nm lies above the direct gap, so the index there is the real part of a complex one, which we haven't tested and which can change fast with the wavelength. The mean index rises by 0.0978 from 656 to 486 nm, for an Abbe number of 10.0, which doesn't count, since the crystal absorbs at or near those wavelengths.", "Sunlight (AM1.5G) offers 40.4 mA/cm² above the band gap of 1.19 eV, of which a film 500 nm thick on a mirror, with no reflection at its front, absorbs 38.3. With only the radiative loss of a perfect absorber with that gap, a film's efficiency would be 31.6%.", "In a magnet one shift for all transitions is crude, and those within an ion's own shell, which colour many such crystals, are missing. Local fields would lower the index and the absorption most for light polarised perpendicular to its layers. In our tests on four layered semiconductors, that index less the one within the layers was 0.2 to 0.6 too high, so a large birefringence may be half the real one, and a small one many times too small or of the wrong sign. With Tl and uranium, spin–orbit coupling could lower the edge by anything from almost nothing to about 1.2 eV, and no value from this spectrum is corrected for that. If p, d or f levels of Tl and uranium form a band edge, spin–orbit coupling mixes them, which can brighten a weak or forbidden transition, though not one that parity forbids, and can shrink the spread between polarisations. r²SCAN+rVV10 misplaces the f levels of uranium, so the transitions from or to them are unreliable.", "The remaining notes are on the crystal's structure and ground state.", "The crystal's relaxation moved far from the starting structure.", "The magnetic order is undecided, since the lowest states are too close to rank with confidence."]}, "run_times": {"this_property": ["HSE06 single point with band energies, 2 runs (12 atoms, 24 k-points, bands at 6 k-points, spin-polarised): 9.7 to 12 min each on 16 vCPUs.", "PBEsol+U single point, 3 runs (12 atoms, 6 k-points, spin-polarised): 12 to 47 s each on 4 vCPUs (Intel Xeon), summing to 80 s.", "PBEsol+U search for the lowest filling of the orbitals (12 atoms, 6 k-points, spin-polarised, light settings): 2.9 min on 4 vCPUs (Intel Xeon).", "r²SCAN+rVV10 single point with independent-particle optics, 2 runs (12 atoms, 120 k-points, spin-polarised): 64 s (1 k-point for the optics, 32 empty bands) and 7.9 min (79 empty bands, k·p interpolation between the k-points) on 16 vCPUs (Intel Xeon).", "Together these used 8.6 vCPU-hours."]}}